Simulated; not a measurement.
{"formula": "C14H16O4S", "space_group": "P-1", "property": "Bader charges", "method": {"name": "r²SCAN+rVV10, with Bader's analysis of the density", "program": "our DFT code", "known_error": "In our tests on over 100 crystals, our DFT code's and VASP's mean charges of an element differed by 0.01 e in the median, and by about 0.3 e at most, in perchlorates, where our DFT code's match a calculation with all the electrons."}, "notes": ["Sites are numbered by element in the order of the structure's list, and are given only where an element's atoms differ by 0.05 e or more.", "A Bader charge is not an oxidation state: in a salt it's usually smaller, and in an alloy it also counts how the atoms share the space.", "Our own script averages the atoms' charges, and gives any maximum of the density on a bond between two like atoms of a non-metal or metalloid to those atoms.", "The remaining notes are on the crystal's structure and ground state.", "In a crystal of molecules, the gap in r²SCAN+rVV10 was typically 35 to 45% narrower than by G₀W₀ in our tests."], "structure": {"cell": {"a": 7.937, "b": 8.689, "c": 10.209, "alpha": 106.92, "beta": 91.88, "gamma": 111.7}, "sites": [["C", "2i", 0.0479, -0.0093, 0.1993], ["C", "2i", 0.0959, 0.7175, 0.2867], ["C", "2i", 0.1446, 0.036, 0.3407], ["C", "2i", 0.1693, 0.6988, 0.1505], ["C", "2i", 0.1692, 0.9021, 0.3839], ["C", "2i", 0.1979, 0.5404, 0.0888], ["C", "2i", 0.1996, 0.8115, 0.0753], ["C", "2i", 0.2133, 0.3671, 0.435], ["C", "2i", 0.2183, 0.1989, 0.4391], ["C", "2i", 0.2611, 0.9632, 0.5163], ["C", "2i", 0.3098, 0.8671, 0.6004], ["C", "2i", 0.3884, 0.6885, 0.9515], ["C", "2i", 0.4278, 0.6472, 0.8052], ["C", "2i", 0.4393, 0.2143, 0.9419], ["H", "2i", 0.0238, 0.0987, 0.181], ["H", "2i", 0.0548, 0.3345, 0.7323], ["H", "2i", 0.0819, 0.1237, 0.8248], ["H", "2i", 0.1111, 0.3981, 0.4949], ["H", "2i", 0.1307, 0.6326, 0.333], ["H", "2i", 0.1785, 0.3612, 0.3289], ["H", "2i", 0.2306, 0.8591, 0.6858], ["H", "2i", 0.2997, 0.5823, 0.7324], ["H", "2i", 0.2831, 0.7339, 0.5355], ["H", "2i", 0.3457, 0.4768, 0.4792], ["H", "2i", 0.3584, 0.2938, 0.9574], ["H", "2i", 0.3599, 0.0899, 0.9562], ["H", "2i", 0.4554, 0.93, 0.6453], ["H", "2i", 0.5034, 0.5628, 0.7906], ["H", "2i", 0.4721, 0.1911, 0.8372], ["H", "2i", 0.5129, 0.7681, 0.7872], ["O", "2i", 0.1516, 0.4141, 0.1294], ["O", "2i", 0.1598, 0.9503, 0.0942], ["O", "2i", 0.2771, 0.5273, 0.9704], ["O", "2i", 0.28, 0.7926, 0.9622], ["S", "2i", 0.318, 0.1865, 0.5865]], "relaxed_in": "r²SCAN+rVV10", "starting_structure": "a measured one from the Crystallography Open Database"}, "values": {"mean_charges_e": {"C": 0.27, "H": 0.05, "O": -1.17, "S": 0.18}, "charges_of_unlike_sites_e": {"C1": 0.41, "C2": 0.05, "C3": 0.01, "C4": 0.07, "C5": 0.01, "C6": 1.52, "C7": 1.21, "C8": -0.01, "C9": -0.22, "C10": -0.21, "C11": 0.01, "C12": 0.93, "C13": -0.01, "C14": -0.05, "H1": 0.09, "H2": 0.04, "H3": 0.07, "H4": 0.02, "H5": 0.04, "H6": 0.09, "H7": 0.03, "H8": 0.03, "H9": 0.03, "H10": 0.02, "H11": 0.08, "H12": 0.07, "H13": 0.04, "H14": 0.06, "H15": 0.02, "H16": 0.05, "O1": -1.24, "O2": -1.14, "O3": -1.14, "O4": -1.15}, "mean_basin_volumes_Å3": {"C": 8.6, "H": 6.4, "O": 14.8, "S": 25.4}}, "ground_state": {"method": "r²SCAN+rVV10", "program": "our DFT code", "energy_above_hull_meV_per_atom": 180, "magnetic_order": "none"}, "run_times": {"this_property": ["Our DFT code, r²SCAN+rVV10 single point with Bader charges (70 atoms, 72 k-points): 25 s on 16 vCPUs (AMD EPYC)."]}}